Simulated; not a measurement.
{"formula": "Ag2SnGeSe4", "space_group": "Pmn2_1", "property": "Bader charges", "method": {"name": "r²SCAN+rVV10, with Bader's analysis of the density", "program": "our DFT code", "known_error": "In our tests on over 100 crystals, our DFT code's and VASP's mean charges of an element differed by 0.01 e in the median, and by about 0.3 e at most, in perchlorates, where our DFT code's match a calculation with all the electrons."}, "notes": ["A Bader charge is not an oxidation state: in a salt it's usually smaller, and in an alloy it also counts how the atoms share the space.", "Our own script averages the atoms' charges, and gives any maximum of the density on a bond between two like atoms of a non-metal or metalloid to those atoms.", "The values leave out spin–orbit coupling.", "The remaining notes are on the crystal's structure and ground state.", "r²SCAN+rVV10 puts Cu's and Ag's filled d levels too high, so such a compound's gap is typically 0.6 to 1.1 eV too narrow, and can close."], "structure": {"cell": {"a": 9.59, "b": 6.735, "c": 6.461}, "sites": [["Ag", "4b", 0.2456, 0.2037, 0], ["Sn", "2a", 0, 0.7373, 0.0349], ["Ge", "2a", 0, 0.3411, 0.4972], ["Se", "2a", 0, 0.3424, 0.1245], ["Se", "2a", 0, 0.6772, 0.6116], ["Se", "4b", 0.2096, 0.186, 0.5951]], "relaxed_in": "r²SCAN+rVV10", "starting_structure": "a calculated one from the Alexandria database"}, "values": {"mean_charges_e": {"Ag": 0.34, "Sn": 0.96, "Ge": 1.0, "Se": -0.66}, "mean_basin_volumes_Å3": {"Ag": 22.9, "Sn": 26.4, "Ge": 16.0, "Se": 30.1}}, "ground_state": {"method": "r²SCAN+rVV10", "program": "our DFT code", "energy_above_hull_meV_per_atom": 37, "magnetic_order": "none"}, "run_times": {"this_property": ["Our DFT code, r²SCAN+rVV10 single point with Bader charges (16 atoms, 96 k-points): 24 s on 16 vCPUs (AMD EPYC)."]}}